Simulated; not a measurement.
{"formula": "C18H10Cl2O2S2", "space_group": "P-1", "property": "Bader charges", "method": {"name": "r²SCAN+rVV10, with Bader's analysis of the density", "program": "our DFT code", "known_error": "In our tests on over 100 crystals, our DFT code's and VASP's mean charges of an element differed by 0.01 e in the median, and by about 0.3 e at most, in perchlorates, where our DFT code's match a calculation with all the electrons."}, "notes": ["Sites are numbered by element in the order of the structure's list, and are given only where an element's atoms differ by 0.05 e or more.", "A Bader charge is not an oxidation state: in a salt it's usually smaller, and in an alloy it also counts how the atoms share the space.", "Our own script averages the atoms' charges, and gives any maximum of the density on a bond between two like atoms of a non-metal or metalloid to those atoms."], "caution": "The crystal's structure or ground state is in some doubt; see the notes after the results.", "values": {"mean_charges_e": {"C": 0.08, "H": 0.07, "O": -1.16, "S": 0.32, "Cl": -0.25}, "charges_of_unlike_sites_e": {"C1": 0.02, "C2": -0.01, "C3": 0.05, "C4": -0.2, "C5": -0.01, "C6": 0.02, "C7": 0.03, "C8": 1.04, "C9": -0.19, "H1": 0.02, "H2": 0.08, "H3": 0.09, "H4": 0.08, "H5": 0.07}, "mean_basin_volumes_Å3": {"C": 9.3, "H": 6.1, "O": 17.1, "S": 23.6, "Cl": 28.8}}, "structure": {"cell": {"a": 3.798, "b": 8.729, "c": 11.168, "alpha": 95.39, "beta": 91.88, "gamma": 90.37}, "sites": [["C", "2i", 0.0189, 0.1292, 0.2558], ["C", "2i", 0.0512, 0.9855, 0.3176], ["C", "2i", 0.0766, 0.5948, 0.8589], ["C", "2i", 0.0906, 0.4072, 0.2533], ["C", "2i", 0.1403, 0.2724, 0.3105], ["C", "2i", 0.1407, 0.8737, 0.8586], ["C", "2i", 0.1843, 0.7378, 0.9131], ["C", "2i", 0.3315, 0.3024, 0.4258], ["C", "2i", 0.411, 0.4699, 0.4495], ["H", "2i", 0.0632, 0.1124, 0.7384], ["H", "2i", 0.0845, 0.0026, 0.5973], ["H", "2i", 0.1223, 0.4909, 0.9026], ["H", "2i", 0.2353, 0.9815, 0.9046], ["H", "2i", 0.3247, 0.9605, 0.341], ["O", "2i", 0.4273, 0.2102, 0.4962], ["S", "2i", 0.2575, 0.576, 0.3352], ["Cl", "2i", 0.3783, 0.7472, 0.0567]], "relaxed_in": "r²SCAN+rVV10", "starting_structure": "a measured one from the Crystallography Open Database"}, "ground_state": {"method": "r²SCAN+rVV10", "program": "our DFT code", "energy_above_hull_meV_per_atom": 218, "magnetic_order": "none"}, "notes_on_the_results": {"notes": ["The remaining notes are on the crystal's structure and ground state.", "In our tests on crystals of molecules, so narrow a gap in r²SCAN+rVV10 was typically 25 to 40% narrower than HSE06's, which may itself be too narrow."]}, "run_times": {"this_property": ["Our DFT code, r²SCAN+rVV10 single point with Bader charges (34 atoms, 120 k-points): 23 s on 16 vCPUs (AMD EPYC)."]}}